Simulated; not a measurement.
{"formula": "MoCo2Zn", "space_group": "P4/mmm", "property": "magnetic moments under pressure", "method": {"name": "r²SCAN, from cells of slightly less and more volume with the shape and atoms relaxed, at 0 K", "program": "dft", "known_error": "In our tests of r²SCAN on three strongly magnetic metals, the net moment's fall with pressure was within 12% of the measured one in two of them, but three times too small in YFe₂, and in 29 crystals whose d ln m/d ln V was 1 or more, another meta-GGA found no magnetic order in half, and typically differed by a factor of two in the rest."}, "notes": ["The remaining notes are on the crystal's structure and ground state.", "r²SCAN puts the magnetic metals Cr, Fe and Co too low in energy beside many of their compounds, so one that has been made can seem unstable, most of all where that element is among its competing phases.", "r²SCAN can give a metal moments that are too large, or that the real one lacks, and can choose the wrong order."], "values": {"log_moment_slope_with_log_volume": 1.63, "hydrostatic_bulk_modulus_GPa": 166}, "structure": {"cell": {"a": 2.769, "c": 6.578}, "sites": [["Mo", "1a", 0, 0, 0], ["Co", "2h", 0.5, 0.5, 0.2561], ["Zn", "1b", 0, 0, 0.5]], "relaxed_in": "r²SCAN", "starting_structure": "a calculated one from the Alexandria database"}, "ground_state": {"method": "r²SCAN", "program": "dft", "energy_above_hull_meV_per_atom": 72, "magnetic_order": "antiferromagnetic"}, "notes_on_the_results": {"notes": ["With 2% less and more volume (steps of 0.02 in ln V), and the shape and atoms relaxed, in the same magnetic order, the pressure changes by +3.47 and −3.18 GPa, which is a bulk modulus of 166 GPa. Each 1% of volume changes a by 0.37% and c by 0.26%.", "The integral of the spin density's size, which is 0.87 μB per atom, changes by −3.42% when squeezed and by +3.10% when stretched, so d ln m/d ln V is 1.63."]}, "run_times": {"this_property": ["r²SCAN relaxation in a fixed cell, 7 runs (8 atoms, 972 k-points, spin-polarised): from 9 s (1 step) to 19 s (3 steps) on 16 vCPUs (AMD EPYC), summing to 1.7 min."]}}